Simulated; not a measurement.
{"material": "amorphous Ge₂₇Se₅₀Te₂₃", "nominal_atomic_percent": {"Ge": 27.0, "Se": 50.0, "Te": 23.0}, "how_its_cells_were_made": "A learned potential (a NEP) cooled 6 melts of about 100 atoms (starting temperature 1200 K) at 0.7 K/ps, under 0.3 GPa, and another, PET-MAD, annealed them. VASP, in r²SCAN+rVV10 without spin, then relaxed each glass's atoms and volume at 0 K. The melts were cooled under a load, which was chosen to bring six trial glasses near their measured densities. So fast a quench leaves more disorder than a real glass has, and the composition may really crystallise or unmix.", "cell": "Number 2 of 6. One cell's values scatter about the glass's.", "atoms_in_the_cell": {"Ge": 27, "Se": 50, "Te": 23}, "structure": {"method": "A learned potential's quench, last relaxed in r²SCAN+rVV10 by our DFT code.", "cubic_cell_side_angstrom": 14.806, "positions_angstrom": {"Ge": [[8.62, 6.33, 12.57], [2.94, 6.92, 8.43], [5.66, 11.22, 3.0], [7.87, 9.89, 5.62], [7.3, 2.17, 4.45], [12.9, 4.62, 5.75], [5.3, 4.49, 7.82], [11.58, 10.09, 4.96], [13.24, 9.82, 11.05], [13.59, 3.1, 12.01], [13.61, 1.23, 5.38], [1.05, 9.01, 9.74], [0.9, 0.36, 13.17], [7.84, 0.16, 11.7], [13.25, 6.3, 0.72], [7.76, 11.78, 10.49], [3.7, 1.88, 0.23], [6.38, 3.75, 13.39], [5.05, 1.0, 7.9], [14.16, 11.96, 13.93], [14.51, 12.7, 4.79], [12.1, 6.46, 11.75], [2.96, 13.22, 0.63], [13.35, 2.02, 8.66], [5.83, 7.8, 6.56], [2.81, 11.15, 4.28], [13.67, 7.1, 3.68]], "Se": [[0.03, 7.84, 1.73], [12.9, 4.27, 8.08], [4.96, 14.73, 0.51], [14.42, 4.25, 0.45], [11.53, 13.32, 0.88], [8.7, 8.69, 12.57], [0.65, 11.16, 3.26], [1.39, 1.31, 0.53], [2.54, 11.11, 6.63], [11.89, 8.14, 10.08], [12.12, 1.82, 10.66], [5.47, 12.4, 10.09], [12.45, 0.33, 7.25], [11.78, 6.13, 2.6], [4.36, 4.2, 5.6], [7.56, 1.93, 2.09], [13.38, 8.62, 5.45], [12.48, 11.23, 1.52], [7.72, 11.7, 4.15], [12.26, 2.84, 4.32], [12.0, 7.51, 13.89], [4.21, 9.4, 3.5], [6.2, 10.04, 7.32], [3.47, 4.8, 9.31], [12.17, 11.13, 12.6], [4.16, 3.55, 1.92], [1.07, 2.27, 11.74], [6.6, 11.12, 0.84], [12.47, 12.09, 5.88], [11.14, 6.23, 6.0], [14.4, 10.81, 9.2], [14.16, 5.33, 11.44], [0.16, 5.5, 4.87], [0.31, 8.63, 12.03], [13.93, 14.61, 3.51], [6.71, 2.75, 8.48], [13.7, 14.1, 12.79], [9.96, 9.69, 6.7], [3.56, 7.24, 6.13], [7.21, 7.83, 4.62], [4.21, 2.92, 12.92], [6.68, 6.4, 8.22], [10.21, 5.13, 11.25], [0.59, 7.13, 8.38], [6.56, 5.46, 11.74], [4.99, 1.92, 5.32], [0.92, 2.08, 6.1], [2.7, 13.67, 12.73], [4.09, 12.99, 3.43], [9.01, 5.8, 0.05]], "Te": [[9.59, 4.41, 6.88], [8.72, 0.49, 5.82], [9.26, 0.44, 9.51], [2.38, 5.45, 1.73], [5.37, 0.07, 10.79], [3.63, 9.0, 9.88], [1.55, 13.45, 6.49], [1.61, 11.22, 12.42], [8.44, 2.11, 13.32], [12.47, 2.9, 14.32], [7.67, 9.19, 10.23], [8.09, 4.6, 4.58], [8.35, 12.7, 12.84], [10.43, 14.16, 3.05], [6.63, 5.17, 0.81], [2.95, 6.53, 14.08], [6.48, 13.93, 6.66], [9.61, 12.59, 8.86], [10.61, 9.88, 2.58], [7.93, 14.23, 1.87], [4.43, 11.0, 14.18], [1.11, 1.76, 8.72], [5.01, 8.15, 14.72]]}}, "density": {"method": "The volume that VASP's r²SCAN+rVV10 gave after the learned potential's quench.", "known_error": "It was about 4% under the measured density in 32 chalcogenide glasses and films.", "g_per_cm3": 4.52}, "thermal_conductivity": {"method": "Calculated by the harmonic theory of Allen and Feldman, in r²SCAN+rVV10 without spin, by our plane-wave PAW DFT code. That relaxed the cell's atoms again at its volume, to 0.003 eV/Å, and found its force constants by perturbation theory, at 300 eV and Γ. They were interpolated to 4×4×4 wavevectors, with the long-ranged forces of the Born charges. A mode's diffusivity sums its couplings to the others by the heat flux, and we gave that sum's delta function a Gaussian's standard deviation of 0.36 meV, which is four spacings of the lower half of the modes. The modes have Bose–Einstein statistics, and the structure is frozen at every temperature. Anharmonicity, the long free paths of sound waves, any electrons' heat and a film's interfaces are left out.", "known_error": "It usually reads low, and it failed its check on changes. For about 35 chalcogenide glasses and films at room temperature, it gave a median of about 0.75 of the measured value, and 0.6 to 1.15 for eight in ten. Most bulk selenides read about 0.7, as did Ge₂Sb₂Te₅, the best-measured film, while one laboratory's films and two Te-rich glasses mostly read high. It followed the changes among bulk Ge–Ga–Se glasses, but among like tellurides it did worse than assuming none. Other temperatures are unchecked, and many such glasses soften or crystallise below 600 K.", "at_300_k_w_per_m_k": 0.136, "along_x_y_and_z_at_300_k_w_per_m_k": [0.124, 0.175, 0.108], "by_temperature_w_per_m_k": {"100 K": 0.123, "150 K": 0.13, "200 K": 0.133, "250 K": 0.135, "300 K": 0.136, "400 K": 0.137, "500 K": 0.137, "600 K": 0.137}}, "dielectric_response": {"method": "Perturbation theory in r²SCAN+rVV10 by our DFT code, on one shifted k-point, with the ions' part from the harmonic modes at Γ. One soft mode can dominate that part in a cell.", "known_error": "These weren't checked against measurements, and defect levels in a quenched cell's gap can inflate them. In 99 chalcogenide cells the electronic constant was a median 6% above that of a method in VASP, and the static one 9%.", "electronic_dielectric_constant": 7.91, "static_dielectric_constant": 15.1, "mean_born_charges_e": {"Ge": 2.27, "Se": -1.23, "Te": 0.0}}, "run_times": ["r²SCAN+rVV10 relaxation, perturbation theory with a field and Allen–Feldman sums in our DFT code (100 atoms): 1,246 s on 16 vCPUs (AMD EPYC)."]}